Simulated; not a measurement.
{"material": "amorphous B₀.₇Sc₀.₃O₀.₉₁N₀.₃₉ on GaN", "family": "amorphous insulators on GaN and silicon carbide", "design": {"channel": "GaN", "host": "B", "guest": "Sc", "share": 0.3, "nitrogen": 0.3}, "what": "one cell of amorphous B₀.₇Sc₀.₃O₀.₉₁N₀.₃₉", "formula": "Sc17B39N22O51", "method": "Quenched from the melt with the learned potential PET-MAD, which also gave the vibrations, and relaxed with its cell in r²SCAN (our DFT code). The gap with vibrations is from one snapshot, so its difference from the gap at rest is noisy. A gap is at Γ. It passes over one filled level for every 20 anions, and up to as many empty ones that are spread over fewer than ten atoms. The optical permittivity is from r²SCAN in VASP.", "check_against_measurements": {"summary": "Barriers for holes were compared with 18 photoemission values from three groups, mostly of simple oxides on GaN. A change of insulator within one group's values was 0.63 eV off, against 1.03 eV for predicting no change, but among the metal oxides alone it was hardly better than predicting no change. Barriers for electrons failed the same check (1.6 eV off, no better than no change), and oxynitrides, the interface's own dipole and the other properties are unchecked.", "properties": {"barrier for holes": {"bar": "missed, with an error in a change of 0.63 eV, where 0.5 was allowed and predicting no change gives 1.03", "least_change_taken_as_resolved": "0.65 eV"}}, "failed": {"barrier for electrons": "an error in a change of 1.63 eV, against a bar of 0.50 and 1.60 for predicting no change"}}, "known_limit": "Against 12 measured cases on GaN and SiC, ten of this method's conduction edges were within about 0.8 eV, as often high as low. MgO's was about 3 eV too low, and that of an oxide of Al and Ti 1.5 eV too high. So a change in the barrier for electrons between insulators was no better than predicting none.", "caveats": ["By our own rule, a cell is partly crystallised if its cations' strongest Bragg peak is over half a perfect crystal's. Glassy ones have 0.15 to 0.4 of it, and some lie between.", "The hybrid's gaps of these glasses can miss those of real films by about 2 eV either way. Silica's is 9.9 eV against a measured 8.9 (Afanas'ev and Stesmans, 2000), and MgO's barriers on GaN are 2.3 eV for holes and 0.1 for electrons, against a measured 1.2 and 2.8 (Supardan and colleagues, 2019)."], "quench_ps": 14.4, "partly_crystallised": false, "density_g_cm3": 2.44, "optical_permittivity_zz": 3.158, "gap_ev": {"r2scan": 3.91, "hse06": 5.035, "dielectric_dependent_pbe0": 6.44, "dielectric_dependent_pbe0_with_vibrations": 5.876}, "cations": {"B": {"anions_around": 2.846, "median_bond_angstrom": 1.402}, "Sc": {"anions_around": 6.176, "median_bond_angstrom": 2.164}}, "largest_force_left_ev_angstrom": 0.021, "structure_from_learned_potential": {"lattice_angstrom": [[11.754, 0.0, 0.0], [0.0, 11.754, 0.0], [0.0, 0.0, 11.754]], "sites_fractional": [["O", 0.6515, 0.1003, 0.3468], ["O", 0.3956, 0.6148, 0.6011], ["O", 0.475, 0.9458, 0.1587], ["O", 0.8083, 0.8659, 0.4872], ["B", 0.2936, 0.988, 0.4043], ["O", 0.528, 0.2492, 0.356], ["O", 0.565, 0.1688, 0.1048], ["Sc", 0.5072, 0.2818, 0.987], ["O", 0.605, 0.8714, 0.0159], ["B", 0.3193, 0.51, 0.3624], ["Sc", 0.86, 0.4088, 0.595], ["Sc", 0.1614, 0.0192, 0.1906], ["Sc", 0.7656, 0.733, 0.5818], ["B", 0.1138, 0.8765, 0.3877], ["B", 0.3786, 0.8967, 0.713], ["B", 0.1053, 0.5293, 0.6749], ["N", 0.9015, 0.4246, 0.436], ["O", 0.313, 0.103, 0.1482], ["B", 0.269, 0.5008, 0.825], ["B", 0.9767, 0.8785, 0.0271], ["O", 0.0529, 0.1317, 0.5448], ["O", 0.0238, 0.9258, 0.1194], ["O", 0.6947, 0.675, 0.3165], ["N", 0.6801, 0.2392, 0.948], ["B", 0.9429, 0.9829, 0.8417], ["B", 0.2913, 0.3791, 0.2032], ["O", 0.1567, 0.7707, 0.378], ["Sc", 0.0523, 0.355, 0.0926], ["O", 0.7518, 0.7044, 0.1272], ["O", 0.2105, 0.3492, 0.1303], ["N", 0.1124, 0.6062, 0.58], ["B", 0.638, 0.6139, 0.3966], ["O", 0.2144, 0.2688, 0.5218], ["O", 0.523, 0.7071, 0.735], ["Sc", 0.37, 0.2572, 0.4483], ["B", 0.1337, 0.1999, 0.5362], ["O", 0.8526, 0.0333, 0.796], ["N", 0.9819, 0.7633, 0.9869], ["N", 0.5356, 0.429, 0.0915], ["O", 0.6414, 0.6407, 0.5101], ["B", 0.5761, 0.5233, 0.0449], ["B", 0.6289, 0.3922, 0.754], ["O", 0.9367, 0.2312, 0.0564], ["O", 0.9945, 0.8918, 0.4081], ["N", 0.3533, 0.885, 0.9931], ["O", 0.126, 0.8511, 0.6132], ["B", 0.6908, 0.739, 0.2198], ["O", 0.3011, 0.9715, 0.7469], ["B", 0.7128, 0.6893, 0.0174], ["N", 0.6176, 0.6152, 0.9921], ["N", 0.3281, 0.675, 0.0593], ["O", 0.3574, 0.0867, 0.3849], ["B", 0.5758, 0.8853, 0.1243], ["O", 0.9742, 0.4232, 0.2282], ["B", 0.093, 0.7161, 0.9771], ["O", 0.6011, 0.2798, 0.7304], ["O", 0.5992, 0.4809, 0.6838], ["B", 0.3703, 0.9043, 0.1119], ["O", 0.0342, 0.4242, 0.944], ["N", 0.93, 0.7087, 0.4995], ["B", 0.6113, 0.1889, 0.415], ["B", 0.4209, 0.6952, 0.6765], ["Sc", 0.4621, 0.1209, 0.2344], ["O", 0.2853, 0.8708, 0.188], ["N", 0.8293, 0.1353, 0.4541], ["O", 0.3606, 0.2013, 0.9736], ["B", 0.8944, 0.7006, 0.9243], ["B", 0.9373, 0.4244, 0.3313], ["O", 0.7354, 0.0559, 0.036], ["N", 0.692, 0.4274, 0.8523], ["B", 0.0302, 0.5347, 0.9305], ["Sc", 0.9812, 0.0725, 0.3919], ["O", 0.1833, 0.788, 0.954], ["Sc", 0.7491, 0.1775, 0.7829], ["N", 0.6476, 0.2142, 0.5271], ["Sc", 0.2437, 0.7256, 0.5296], ["Sc", 0.7206, 0.934, 0.9112], ["O", 0.8144, 0.5878, 0.698], ["B", 0.835, 0.2834, 0.0788], ["B", 0.0208, 0.653, 0.5322], ["B", 0.769, 0.0833, 0.3639], ["N", 0.4997, 0.9148, 0.708], ["O", 0.8321, 0.0241, 0.2844], ["O", 0.4693, 0.3102, 0.5765], ["N", 0.051, 0.947, 0.7968], ["Sc", 0.8919, 0.0743, 0.135], ["O", 0.9156, 0.9559, 0.9596], ["O", 0.1893, 0.0869, 0.9998], ["B", 0.9108, 0.8237, 0.4605], ["B", 0.5547, 0.2324, 0.62], ["O", 0.2826, 0.6111, 0.4016], ["B", 0.2957, 0.7797, 0.0016], ["B", 0.0871, 0.9025, 0.6982], ["O", 0.5763, 0.5162, 0.3745], ["N", 0.7765, 0.7302, 0.9185], ["O", 0.3636, 0.2953, 0.2501], ["Sc", 0.6695, 0.6042, 0.8171], ["N", 0.9409, 0.5981, 0.8679], ["Sc", 0.2208, 0.9612, 0.8913], ["N", 0.8209, 0.2528, 0.6428], ["O", 0.4451, 0.745, 0.3149], ["N", 0.1932, 0.5001, 0.7464], ["O", 0.634, 0.0449, 0.7925], ["O", 0.3725, 0.4327, 0.4324], ["O", 0.3419, 0.7827, 0.686], ["N", 0.349, 0.5073, 0.908], ["O", 0.9881, 0.4891, 0.6972], ["B", 0.4105, 0.8227, 0.3821], ["B", 0.5467, 0.0331, 0.7154], ["B", 0.2904, 0.1378, 0.0367], ["O", 0.5065, 0.1184, 0.6491], ["B", 0.6829, 0.1651, 0.0577], ["N", 0.3211, 0.4957, 0.2405], ["N", 0.3525, 0.887, 0.4532], ["O", 0.8049, 0.3847, 0.0267], ["O", 0.6303, 0.8382, 0.2168], ["O", 0.0337, 0.1219, 0.2355], ["N", 0.1738, 0.9826, 0.3728], ["O", 0.6874, 0.8128, 0.7194], ["O", 0.1114, 0.603, 0.9847], ["B", 0.7719, 0.1979, 0.5434], ["B", 0.7253, 0.3539, 0.9437], ["O", 0.7627, 0.2204, 0.146], ["Sc", 0.503, 0.4884, 0.5424], ["B", 0.339, 0.5858, 0.9889], ["Sc", 0.4959, 0.411, 0.2622], ["B", 0.9122, 0.5613, 0.7574], ["B", 0.5729, 0.8186, 0.7206], ["Sc", 0.2923, 0.693, 0.2434]]}, "structure_after_r2scan": {"lattice_angstrom": [[12.279, 0.488, 0.652], [0.488, 11.157, -0.14], [0.652, -0.14, 11.532]], "sites_fractional": [["O", 0.6875, 0.0882, 0.3408], ["O", 0.4037, 0.5855, 0.6252], ["O", 0.4602, 0.9407, 0.1473], ["O", 0.8164, 0.8131, 0.4396], ["B", 0.2748, 0.9918, 0.4091], ["O", 0.5228, 0.2068, 0.3646], ["O", 0.5419, 0.2081, 0.121], ["Sc", 0.4903, 0.3221, 0.9587], ["O", 0.5992, 0.8621, 0.0005], ["B", 0.3341, 0.5125, 0.3717], ["Sc", 0.888, 0.3902, 0.5951], ["Sc", 0.1664, 0.0255, 0.1745], ["Sc", 0.7761, 0.674, 0.5343], ["B", 0.1076, 0.8816, 0.4067], ["B", 0.3853, 0.8954, 0.7208], ["B", 0.126, 0.5081, 0.6927], ["N", 0.8534, 0.5015, 0.4587], ["O", 0.3079, 0.1084, 0.1393], ["B", 0.2809, 0.4645, 0.828], ["B", 0.001, 0.8857, 0.0069], ["O", 0.0191, 0.2633, 0.4943], ["O", 0.0785, 0.9282, 0.0657], ["O", 0.6895, 0.6486, 0.2754], ["N", 0.6585, 0.2411, 0.9463], ["B", 0.9354, 0.0063, 0.863], ["B", 0.2809, 0.3801, 0.2232], ["O", 0.1555, 0.7682, 0.3919], ["Sc", 0.0513, 0.3137, 0.1335], ["O", 0.7762, 0.7357, 0.1128], ["O", 0.199, 0.3466, 0.1667], ["N", 0.1234, 0.6158, 0.6253], ["B", 0.6367, 0.589, 0.3639], ["O", 0.2105, 0.3198, 0.5073], ["O", 0.5156, 0.6861, 0.7506], ["Sc", 0.373, 0.2577, 0.4643], ["B", 0.1166, 0.2899, 0.4991], ["O", 0.8431, 0.0422, 0.8184], ["N", 0.0025, 0.7681, 0.9553], ["N", 0.5267, 0.4585, 0.084], ["O", 0.6258, 0.6311, 0.4768], ["B", 0.5892, 0.5451, 0.0486], ["B", 0.6261, 0.3925, 0.7386], ["O", 0.9119, 0.2323, 0.0737], ["O", 0.9917, 0.9009, 0.4319], ["N", 0.331, 0.8846, 0.997], ["O", 0.135, 0.8788, 0.6221], ["B", 0.6931, 0.7413, 0.2035], ["O", 0.3069, 0.9812, 0.7574], ["B", 0.7415, 0.7004, 0.0084], ["N", 0.6545, 0.6241, 0.9993], ["N", 0.3194, 0.6651, 0.0544], ["O", 0.3331, 0.0924, 0.3889], ["B", 0.5639, 0.8778, 0.1135], ["O", 0.9482, 0.4164, 0.2587], ["B", 0.1111, 0.7056, 0.9485], ["O", 0.578, 0.2815, 0.7365], ["O", 0.6273, 0.4716, 0.6519], ["B", 0.36, 0.9021, 0.1118], ["O", 0.0372, 0.408, 0.9914], ["N", 0.9443, 0.7319, 0.5602], ["B", 0.6167, 0.1662, 0.4145], ["B", 0.4237, 0.6764, 0.6919], ["Sc", 0.4353, 0.1192, 0.2302], ["O", 0.2831, 0.8766, 0.2017], ["N", 0.8351, 0.1335, 0.4586], ["O", 0.3667, 0.2209, 0.9715], ["B", 0.9172, 0.6999, 0.9106], ["B", 0.9003, 0.461, 0.355], ["O", 0.7002, 0.0567, 0.052], ["N", 0.6649, 0.4296, 0.8446], ["B", 0.041, 0.5154, 0.9487], ["Sc", 0.9946, 0.0949, 0.3868], ["O", 0.2018, 0.7695, 0.9174], ["Sc", 0.725, 0.1732, 0.7768], ["N", 0.6416, 0.205, 0.5273], ["Sc", 0.2502, 0.7347, 0.5508], ["Sc", 0.7192, 0.9304, 0.9086], ["O", 0.8406, 0.5388, 0.7186], ["B", 0.8137, 0.2967, 0.071], ["B", 0.0329, 0.6726, 0.59], ["B", 0.7954, 0.0755, 0.365], ["N", 0.5039, 0.8996, 0.7096], ["O", 0.8729, 0.0224, 0.2786], ["O", 0.4602, 0.3078, 0.587], ["N", 0.0468, 0.9888, 0.8119], ["Sc", 0.8371, 0.0831, 0.1287], ["O", 0.9127, 0.9701, 0.9828], ["O", 0.1919, 0.1278, 0.0006], ["B", 0.9173, 0.8172, 0.4737], ["B", 0.5445, 0.2264, 0.6257], ["O", 0.313, 0.6215, 0.4268], ["B", 0.29, 0.7706, 0.9901], ["B", 0.0876, 0.9356, 0.7102], ["O", 0.5991, 0.4784, 0.3452], ["N", 0.8026, 0.7405, 0.9016], ["O", 0.3649, 0.2938, 0.2534], ["Sc", 0.6915, 0.6088, 0.812], ["N", 0.9582, 0.5749, 0.8778], ["Sc", 0.2086, 0.9745, 0.902], ["N", 0.7969, 0.2593, 0.6425], ["O", 0.441, 0.7368, 0.2931], ["N", 0.2094, 0.462, 0.7547], ["O", 0.6394, 0.0228, 0.7766], ["O", 0.405, 0.4285, 0.4173], ["O", 0.3503, 0.7797, 0.6926], ["N", 0.357, 0.474, 0.907], ["O", 0.0198, 0.4508, 0.7006], ["B", 0.4035, 0.8162, 0.3706], ["B", 0.5501, 0.0163, 0.7135], ["B", 0.2915, 0.1622, 0.0332], ["O", 0.5052, 0.1093, 0.657], ["B", 0.6523, 0.1824, 0.0616], ["N", 0.2932, 0.5012, 0.2623], ["N", 0.3373, 0.8838, 0.4492], ["O", 0.7882, 0.3846, 0.9962], ["O", 0.6154, 0.8376, 0.2071], ["O", 0.0546, 0.1545, 0.2343], ["N", 0.1591, 0.9931, 0.3891], ["O", 0.6811, 0.7601, 0.6919], ["O", 0.1234, 0.5889, 0.974], ["B", 0.759, 0.1999, 0.5436], ["B", 0.7026, 0.356, 0.9328], ["O", 0.7295, 0.2451, 0.1402], ["Sc", 0.5228, 0.4782, 0.5296], ["B", 0.3385, 0.5644, 0.9882], ["Sc", 0.5159, 0.3732, 0.2423], ["B", 0.9356, 0.5228, 0.771], ["B", 0.5708, 0.7884, 0.7138], ["Sc", 0.2822, 0.6927, 0.2576]]}, "run_times": ["r²SCAN and HSE06 on the channel's crystal in our DFT code (4 atoms): 11 s on 16 vCPUs (Intel Xeon).", "melt, quench and vibrations of the glass with PET-MAD, 6 runs (129 atoms): 2,625 to 3,085 s each on 4 vCPUs (AMD EPYC).", "r²SCAN relaxation of the glass in our DFT code, 6 runs (129 atoms): 164 to 560 s each on 16 vCPUs (AMD EPYC, Intel Xeon).", "levels of the glass in our DFT code, once with HSE06 and twice with dielectric-dependent PBE0, 6 runs (129 atoms): 253 to 499 s each on 16 vCPUs (AMD EPYC).", "melt and quench of the insulator on the channel with PET-MAD, 10 runs (314 atoms): 795 to 2,002 s each on 16 vCPUs (AMD EPYC, Intel Xeon).", "r²SCAN relaxation of the stack in our DFT code, 10 runs (404 atoms): 683 to 1,502 s each on 16 vCPUs (AMD EPYC, Intel Xeon)."]}